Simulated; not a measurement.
{"material": "amorphous Zn₃₈In₃₃Sn₂₉ oxide", "family": "amorphous oxide semiconductors", "design": {"base": "Zn", "second": "In", "second_percent": 33, "third": "Sn", "third_percent": 29, "fourth": null, "fourth_percent": 0}, "nominal_atomic_percent": {"In": 13.44, "O": 59.27, "Sn": 11.81, "Zn": 15.48}, "method": "The learned potential PET-MAD-S 1.6 cooled 6 melts of about 102 atoms (starting temperature 3500 to 3900 K) at 77 to 85 K/ps, with its pressure corrected to DFT's, to 45% of their starting temperature, and then to 300 K in a few ps. r²SCAN+rVV10 then relaxed each glass's atoms and volume at 0 K. Springs kept the hot anions from pairing. So fast a quench leaves more disorder than a real glass has, and the composition may really crystallise or unmix. VASP then calculated the cells in r²SCAN+rVV10 at one k-point, without spin. A cell counts as relaxed if no force is over 0.15 eV/Å. A learned potential proposes how the ions follow a strain or a field, and directions in which it slides are pinned. That can leave one cell's modulus a fifth too high. The moduli are Voigt's averages, an upper bound. Neighbours are counted within 1.32 times the cation's usual distance to its three nearest anions, and their means are over the cations. The mean bond length averages each kind of bond's median. The formation energy is from the elements' crystals and molecules, whose runs had their own cutoff and k-meshes, with no correction. The electrons' responses are plain r²SCAN's. ε∞ is from our DFT code, by perturbation theory on a 3×3×3 mesh, with the cells as VASP had relaxed them. The ions' part of κ is VASP's, with Born charges from a finite field at one k-point. The spectrum is VASP's, of independent electrons on a 3×3×3 mesh, with the empty bands raised by HSE06's shift. Tauc's line is fitted where α is 30,000 to 200,000 per cm, and no gap is given where it ends well below the cells' lowest transitions. The index is at 633 nm, from our DFT code's ε∞, with that spectrum's dispersion.", "check_against_measurements": {"summary": "Against measurements on dense films and bulk glasses of oxides and oxynitrides, this method's mean error, and its root-mean-square error in a change, were: density 1% low and 5% (45 cases); Young's modulus 18% low and 21% (29 cases); index 1% high and 3% (34 cases); dielectric constant κ 3% low and 37% (76 cases); Tauc gap 13% low and 23% (31 cases, and 1 with no value). Over amorphous materials of all sorts, they were 1% high and 2% for 50 bond lengths, and 1% high and 13% for 53 coordination numbers. No formation energy or thermal conductivity was compared. Those cases had ε∞ from VASP's finite field at one k-point, so the index and κ with our DFT code's ε∞ haven't been compared with measurements.", "properties": {"density": {"bar": "met", "least_change_taken_as_resolved": "12%"}, "Young's modulus": {"bar": "missed, with an error in a change of 21% (23% among films), against a bar of 11% and 64% for predicting no change", "least_change_taken_as_resolved": "26%"}, "refractive index": {"bar": "missed, with an error in a change of 4.1% among films, against a bar of 3.5% and 19% for predicting no change", "least_change_taken_as_resolved": "7%"}, "dielectric constant κ": {"bar": "missed, with an error in a change of 37% (45% among films), against a bar of 15% and 90% for predicting no change", "least_change_taken_as_resolved": "57%"}, "mean bond length": {"bar": "missed, with an error in a change of 2.7% among films, against a bar of 2% and 22% for predicting no change", "least_change_taken_as_resolved": "4%"}, "mean coordination number": {"bar": "missed, with an error in a change of 13% (15% among films), against a bar of 10% and 69% for predicting no change", "least_change_taken_as_resolved": "17%"}}}, "density_g_per_cm3": {"mean": 6.458, "standard_error": 0.041, "cells": 6}, "youngs_modulus_gpa": {"mean": 112.13, "standard_error": 2.045, "cells": 6}, "refractive_index": {"mean": 2.181, "standard_error": 0.007, "cells": 4}, "static_dielectric_constant": {"mean": 15.809, "standard_error": 0.693, "cells": 4}, "mean_coordination": {"mean": 5.181, "standard_error": 0.048, "cells": 6}, "mean_bond_length_angstrom": {"mean": 2.08, "standard_error": 0.004, "cells": 6}, "formation_energy_ev_per_atom": {"mean": -1.703, "standard_error": 0.003, "cells": 6}, "reuss_lower_bound_on_youngs_modulus_gpa": 106.026, "neighbours": {"In": {"O": {"number": 5.5, "median_distance_angstrom": 2.155}}, "O": {"In": {"number": 1.249, "median_distance_angstrom": 2.155}, "Sn": {"number": 1.141, "median_distance_angstrom": 2.063}, "Zn": {"number": 1.169, "median_distance_angstrom": 2.016}}, "Sn": {"O": {"number": 5.722, "median_distance_angstrom": 2.063}}, "Zn": {"O": {"number": 4.489, "median_distance_angstrom": 2.016}}}, "notes_on_the_results": {"remarks": ["HSE06's highest filled and lowest empty levels at Γ, which may be a defect's, lie 1.84, 2.22, 2.02, 2.11 eV apart in the cells. It puts the six levels on each side of the gap 1.16 eV further apart, on average, than r²SCAN does.", "No Tauc gap is given, since the fitted line ends below the cells' lowest transitions.", "The cells' own indices are 2.196, 2.189, 2.162, 2.176, and those cells' mean density is 6.484 g/cm³."]}, "run_times": ["r²SCAN response to a field in our DFT code, 4 runs (103 atoms): 31 to 38 s each on one H100."]}